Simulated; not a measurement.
{"formula": "SrHo2S4", "space_group": "Pnma", "property": "surface energy and band edges", "of": {"face": "(1 0 0)", "termination": "Sr, with S at 0.42 Å beneath it as cut"}, "method": {"name": "r²SCAN on a slab, with HSE06 for the band edges that are marked so", "program": "our DFT code", "known_error": "In our tests on ten faces, ionisation energies were on average 0.4 eV off in HSE06 and 0.8 in r²SCAN, and up to 1.1 and 1.7 too low (MgO), and seven faces' affinities 0.3 and 0.4 eV off on average, and up to 0.9 and 1.2; the surface energy is untested."}, "notes": ["The cut parts a slightly buckled plane of atoms, and a face that ends in the whole plane can have very different values.", "The cut breaks 10.6 Sr–S (3.11 to 3.30 Å) and 3.5 Ho–S (2.74 Å) bonds per nm², for the two new faces together.", "The band edges leave out the 4f levels of Ho, which may really lie in the gap and set the ionisation energy or the affinity.", "The slab is bare and stoichiometric. A learned potential (PET-OMat) chose its cut and starting positions, from which r²SCAN relaxed it, with its middle held. A reconstruction may have been missed.", "The remaining notes are on the crystal's structure and ground state.", "Ho is calculated as trivalent, with its 4f electrons held in the core, so their moment and levels are left out. Its PAW file is pslibrary's, regenerated with an added f projector that was set by agreement with VASP.", "The gap in r²SCAN is usually too narrow, but the 4f levels that are left out, above all Pr's and Tb's, can really lie inside a wide gap, and make the real one narrower still."], "structure": {"cell": {"a": 11.998, "b": 3.967, "c": 14.274}, "sites": [["Sr", "4c", 0.2417, 0.25, 0.1624], ["Ho", "4c", 0.066, 0.25, 0.3896], ["Ho", "4c", 0.0817, 0.25, 0.8996], ["S", "4c", 0.0864, 0.25, 0.5777], ["S", "4c", 0.2936, 0.25, 0.8275], ["S", "4c", 0.3715, 0.25, 0.5275], ["S", "4c", 0.4757, 0.25, 0.2841]], "relaxed_in": "r²SCAN", "starting_structure": "a calculated one from the Materials Project", "slab": {"atoms": 56, "thickness_A": 24.0, "surface_cell": {"a": 3.97, "b": 14.27, "gamma": 90.0}}}, "values": {"surface_energy_J_per_m2": 0.67, "ionisation_energy_eV": 4.87, "electron_affinity_eV": 2.68, "ionisation_energy_hse06_eV": 5.21, "electron_affinity_hse06_eV": 2.51, "gap_at_face_eV": 2.19, "tensile_surface_stress_averaged_over_directions_N_per_m": -0.3, "outer_atoms_move_out_from_slab_middle_A": {"Sr": -0.46}}, "ground_state": {"method": "r²SCAN", "program": "our DFT code", "energy_above_hull_meV_per_atom": 0, "magnetic_order_without_4f_moments": "none"}, "run_times": {"this_property": ["The learned potential PET-OMat, first guess at the structure, which DFT may not use (28 atoms): 8 s on 4 vCPUs (AMD EPYC).", "The learned potential PET-OMat, screening and relaxations of candidate slabs, 3 runs (at most 128 atoms): from 50 s (1 face) to 7.3 min (13 faces) on 16 vCPUs (AMD EPYC), summing to 11 min.", "Our DFT code, r²SCAN relaxation in a fixed cell, 6 runs (cell with vacuum): from 22 s (28 atoms, 10 k-points, 4 steps) to 84 s (84 atoms, 5 k-points, 6 steps) on 16 vCPUs (AMD EPYC), summing to 5.0 min.", "Our DFT code, r²SCAN single point, 7 runs (28 atoms): from 29 s (4 k-points, cell with vacuum) to 49 s (12 k-points, cell with vacuum) on 4 vCPUs (AMD EPYC), summing to 4.4 min.", "Our DFT code, r²SCAN single point, 5 runs (12 k-points, cell with vacuum): from 36 s (56 atoms) to 4.0 min (84 atoms) on 16 vCPUs (AMD EPYC), summing to 8.3 min.", "Our DFT code, r²SCAN single point with band energies, 3 runs (12 k-points, cell with vacuum): from 88 s (56 atoms, bands at 21 k-points) to 3.2 min (84 atoms, bands at 15 k-points) on 16 vCPUs (AMD EPYC), summing to 6.1 min.", "Our DFT code, r²SCAN single point with band energies (28 atoms, 12 k-points, bands at 1 k-point): 20 s on 4 vCPUs (AMD EPYC).", "Our DFT code, HSE06 single point (28 atoms, 12 k-points): 1.7 min on 32 vCPUs (AMD EPYC).", "Our DFT code, HSE06 single point, 2 runs (28 atoms, cell with vacuum): 3.0 min (4 k-points) and 11 min (8 k-points) on 16 vCPUs (AMD EPYC).", "Together these used 13 vCPU-hours.", "These runs were for 3 cuts of its faces together."]}}